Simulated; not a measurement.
{"formula": "Sr3B6O11F2", "space_group": "P2_1", "property": "point defect", "of": {"defect": "interstitial F"}, "method": {"name": "r²SCAN supercell at one k-point, searched from several starting structures in PBEsol, corrected for its size, and set against HSE06's band edges", "program": "VASP 6.6.1, with our DFT code for the band edges and the permittivity, and pydefect 0.10.1 for the correction"}, "notes": ["Charges from +1 to −1 were calculated, in a supercell of 88 atoms whose images lie 10.2 Å apart. There, at one mean-value k-point, away from Γ, VASP relaxed eleven defect structures with PBEsol, and then, with r²SCAN, the best at each charge that the defect held. A relaxation stops, often at its first step in the second functional, once it is predicted to gain under 4 meV more in the first or 8 meV in the second, and that gain is counted. One that runs out of steps may have up to 50 meV left. The size correction (after Kumagai and Oba) uses a static permittivity of 7.3 to 8.6 by axis.", "The remaining notes are on the crystal's structure and ground state.", "The gap in r²SCAN is typically 20 to 30% too narrow, by our tests."], "caution": "Some of these results are doubtful; see the notes after them.", "structure": {"cell": {"a": 6.386, "b": 8.251, "c": 9.391, "beta": 101.55}, "sites": [["Sr", "2a", 0.0192, 0, 0.2369], ["Sr", "2a", 0.4354, 0.6391, 0.4683], ["Sr", "2a", 0.4536, 0.1555, 0.9474], ["B", "2a", 0.0094, 0.3154, 0.4439], ["B", "2a", 0.0698, 0.6382, 0.1436], ["B", "2a", 0.1044, 0.8607, 0.9369], ["B", "2a", 0.1078, 0.0988, 0.6272], ["B", "2a", 0.27, 0.3782, 0.2101], ["B", "2a", 0.3289, 0.8543, 0.7334], ["O", "2a", 0.0135, 0.1935, 0.7277], ["O", "2a", 0.0518, 0.4772, 0.4487], ["O", "2a", 0.0779, 0.0367, 0.9571], ["O", "2a", 0.0881, 0.292, 0.1628], ["O", "2a", 0.136, 0.7843, 0.079], ["O", "2a", 0.1622, 0.2111, 0.5148], ["O", "2a", 0.1809, 0.7518, 0.6281], ["O", "2a", 0.2726, 0.5435, 0.2003], ["O", "2a", 0.2959, 0.8265, 0.8785], ["O", "2a", 0.3075, 0.0237, 0.692], ["O", "2a", 0.4518, 0.295, 0.2727], ["F", "2a", 0.3357, 0.4404, 0.9021], ["F", "2a", 0.3722, 0.9209, 0.3884]], "relaxed_in": "r²SCAN", "starting_structure": "a measured one from the Crystallography Open Database"}, "values": {"host_band_gap_eV": 7.24, "stable_charges": [1, 0, -1], "transition_levels": [{"charges": "+1/0", "above_valence_band_eV": 0.56, "below_conduction_band_eV": 6.68}, {"charges": "0/-1", "above_valence_band_eV": 1.03, "below_conduction_band_eV": 6.21}], "formation_energy_with_fermi_level_at_valence_band_top_eV": {"+1": 2.41, "0": 2.97, "-1": 4.0}, "formation_energy_with_fermi_level_in_mid_gap_eV": 0.38, "growth_for_these_energies": {"favours_the_defect": "most", "chemical_potentials_from_elements_at_0_K_eV": {"F": -3.28}, "in_equilibrium_with": ["O₂ gas at 1000 K and 1 bar", "solid SrF₂ from the Materials Project", "solid SrB₄O₇ from the Materials Project"]}, "opposite_growth": {"chemical_potentials_from_elements_at_0_K_eV": {"F": -5.08}, "in_equilibrium_with": ["solid SrF₂ from the Materials Project", "solid SrB₂O₄ (structure by analogy)", "solid SrB₆ from the Materials Project"], "adds_to_formation_energy_eV": 1.8}, "unpaired_electrons": {"+1": 0, "0": 1, "-1": 0}, "capture_of_a_carrier": {"charge_before": 0, "captures": "electron", "zero_phonon_line_eV": 6.21, "relaxation_energy_eV": 2.73, "mean_phonon_energy_meV": null, "huang_rhys_factor": null, "classical_barrier_to_nonradiative_capture_eV": null, "emission_peak_if_radiative_eV": 3.48, "emission_width_at_300_K_eV": 1.12}}, "ground_state": {"method": "r²SCAN", "program": "our DFT code", "energy_above_hull_meV_per_atom": 0, "magnetic_order": "none"}, "notes_on_the_results": {"notes": ["Aligned by the mean electrostatic potential, HSE06's valence-band top lies 0.88 eV below r²SCAN's, and its conduction-band bottom 0.27 eV above r²SCAN's, whose gap is 6.10 eV with the supercell's settings. Unless it is said below, a deep level stays put while those edges move, so its depth changes by that edge's shift.", "At a charge of −1, it has 1 B at 1.52 Å, and one F atom has moved 1.0 Å away from it. At a charge of 0, with one unpaired electron and 86% of the atoms' spin on one O and one F, it has 1 O at 2.02 Å. At a charge of +1, it has 1 O at 1.48 Å.", "From its element at 0 K, whatever else that would form, it costs 3.28 eV less.", "At a charge of 0 the defect can capture an electron from the conduction-band bottom, which frees 6.21 eV. The atoms then rearrange, by 25.7 amu^½ Å in mass-weighted distance, and give 2.73 eV to phonons, so the emission peaks at 3.48 eV. Of that relaxation, 0.48 eV is the correction for the cell's size, mostly for the ions' polarisation beyond it. The motion and its forces are only those within the cell. An atom moves by 1.5 Å or more, so that distance is too long if a like site lies nearer. By the forces that set off that motion, the phonons' mean energy is 75 meV, and so the Huang–Rhys factor is 37. That makes the band 1.06 eV wide at half its height in the cold, and 1.12 eV at 300 K. The two states' parabolas cross 1.1 eV up, which is the classical barrier to capture without light. Any error in HSE06's gap passes into these energies. One pair of parabolas doesn't describe so long a move, so the phonons' energy, the Huang–Rhys factor and the barrier can't be trusted. The electron is taken from its band's edge, though by this method it first traps itself in this crystal, by perhaps 1.57 eV, which would lower the zero-phonon line by as much. In our tests in GaN, this method's emission peaks were 0.15 to 0.9 eV too low.", "F₂ and O₂ are taken as no richer than at 1000 K and 1 bar, and all else is at 0 K. With the Fermi level less than 3.24 eV below the conduction-band bottom its energy is below zero, so it would form until it had pushed the Fermi level back.", "The level (+1/0) lies inside r²SCAN's own valence band, and would leave the gap if it moved with that edge to HSE06's. By this method, the last hole at a charge of +1 is bound hardly more deeply, if at all, than one that traps itself in the perfect crystal, which gains 1.10 eV with its self-interaction avoided. So it may belong or pass to the host, and that charge may not be stable. Each charge's spin was chosen at a k-point that splits degenerate levels, and in PBEsol unless another came close there, so a higher one may be the true one. Only its likeliest places were calculated, so a lower one may have been missed. Only the nearest neighbours are listed, so longer bonds may be left out. HSE06 often makes so wide a gap too narrow, by a few tenths of an eV or, in the widest, by over 2 eV, so levels may lie further from one edge or both than is given, and one just inside the true gap may be missed. The edges' error also passes into the formation energies of charged states, and of those with a shallow or localised carrier."], "on_the_method": {"known_error": "This sort of defect wasn't checked systematically, but donors' levels deeper than 0.1 eV were 0.4 eV from measured ones on average, and anion vacancies' 0.6 eV; formation energies were 0.5 eV off for Schottky and Frenkel pairs, nearly all in halides, and a like calculation of neutral oxygen vacancies was 0.8 eV off."}}, "run_times": {"this_property": ["Our DFT code, r²SCAN single point (44 atoms, 24 k-points): 37 s on 4 vCPUs (Intel Xeon 6975P-C).", "Our DFT code, HSE06 single point (44 atoms, 12 k-points): 64 s on 16 vCPUs (AMD EPYC).", "Our DFT code, r²SCAN single point with band energies (44 atoms, 36 k-points, bands at 4 k-points): 10 s on 16 vCPUs (AMD EPYC).", "Our DFT code, r²SCAN DFPT Γ-point phonons, permittivity and Born charges with their ground state (44 atoms, 24 k-points, further k-points of its own for the field's response): 3.6 min on 16 vCPUs (AMD EPYC).", "pydefect, finite-size charge corrections, 13 runs: 2 to 3 s each on 4 vCPUs, summing to 29 s.", "Its runs, timed or not, include those on the perfect crystal, and any on an element, but not those behind its hull of competing phases."]}}